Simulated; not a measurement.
{"series": "added X (5.2 per nm², or 2/3 for each (1×1) cell of the unreconstructed face), on bare Si(111), with adatoms and rest atoms (2×2)", "what_changes": "the halogen X", "about": "These values are gathered from the members' own records, and the series may have further members that aren't given here. A pair of members is compared in the methods that have both. The methods disagree on it if two put it in opposite orders, each by more than any stated margin, and it's otherwise too close to tell if one is within that margin. Signs are counted likewise. A percentage is null where the mean size is within the margin. Agreement between methods doesn't show that they're right.", "quantities": [{"quantity": "the mean energy of 1/2 X₂(g) → X(surface), in eV", "methods_and_checks": ["r²SCAN+rVV10, on the lowest structures that a search on learned potentials and DFT's relaxations found. A mean or a change counts from the starting surface. RPBE, rev-vdW-DF2 and HSE06 are single points on the r²SCAN+rVV10 structures and lattice, and of those only rev-vdW-DF2 has dispersion. The cell keeps the untreated lattice, so a modified layer can be strained. Energies have no zero-point, thermal or spin–orbit terms, and none is a barrier. Against measurements, r²SCAN+rVV10 overbound atoms on metals by a mean 12% of their bonds (28% for halogens), where RPBE erred by 5%, and its shifts of levels were off by 38%. Both missed our marks. No binding energy was checked on a semiconductor."], "members": [{"member": "F", "note": "Back bonds broken in the cell: 6. Added atoms that lie beneath a neighbour: 0. Atoms other than H, N, O, S and halogens that lie over 1.2 Å from the starting places that they best match: 2 Si (up to 3.8 Å). New bonds among the surface's own atoms: 3 Si–Si.", "r²SCAN+rVV10": -4.8, "RPBE": -4.34, "rev-vdW-DF2": -4.54, "HSE06": -4.75}, {"member": "Cl", "note": "Back bonds broken in the cell: 7. Added atoms that lie beneath a neighbour: 0. Atoms other than H, N, O, S and halogens that lie over 1.2 Å from the starting places that they best match: 2 Si (up to 6.1 Å). New bonds among the surface's own atoms: 4 Si–Si.", "r²SCAN+rVV10": -2.75, "RPBE": -2.26, "rev-vdW-DF2": -2.54, "HSE06": -2.59}, {"member": "Br", "note": "Back bonds broken in the cell: 7. Added atoms that lie beneath a neighbour: 0. Atoms other than H, N, O, S and halogens that lie over 1.2 Å from the starting places that they best match: 2 Si (up to 4.1 Å). New bonds among the surface's own atoms: 3 Si–Si.", "r²SCAN+rVV10": -2.38, "RPBE": -1.88, "rev-vdW-DF2": -2.19, "HSE06": -2.22}, {"member": "I", "note": "Back bonds broken in the cell: 7. Added atoms that lie beneath a neighbour: 0. Atoms other than H, N, O, S and halogens that lie over 1.2 Å from the starting places that they best match: 2 Si (up to 4.4 Å). New bonds among the surface's own atoms: 3 Si–Si.", "r²SCAN+rVV10": -1.96, "RPBE": -1.4, "rev-vdW-DF2": -1.82, "HSE06": -1.76}], "agreement": {"margin": 0.03, "all methods": {"on_each_member's_sign": {"agree": 4, "disagree": 0}, "on_each_pair's_order": {"agree": 6, "disagree": 0}}, "RPBE against r²SCAN+rVV10": {"on_each_member's_sign": {"agree": 4, "disagree": 0}, "on_each_pair's_order": {"agree": 6, "disagree": 0}, "mean_difference": 0.503, "mean_absolute_difference_as_percent_of_the_mean_size": 16.9, "mean_absolute_difference_in_changes_between_members_as_percent_of_their_mean_size": 3.5}, "rev-vdW-DF2 against r²SCAN+rVV10": {"on_each_member's_sign": {"agree": 4, "disagree": 0}, "on_each_pair's_order": {"agree": 6, "disagree": 0}, "mean_difference": 0.2, "mean_absolute_difference_as_percent_of_the_mean_size": 6.7, "mean_absolute_difference_in_changes_between_members_as_percent_of_their_mean_size": 4.3}, "HSE06 against r²SCAN+rVV10": {"on_each_member's_sign": {"agree": 4, "disagree": 0}, "on_each_pair's_order": {"agree": 6, "disagree": 0}, "mean_difference": 0.142, "mean_absolute_difference_as_percent_of_the_mean_size": 4.8, "mean_absolute_difference_in_changes_between_members_as_percent_of_their_mean_size": 5.1}}}, {"quantity": "the rise of the vacuum level over the slab's inside, in eV", "methods_and_checks": ["r²SCAN+rVV10, on the lowest structures that a search on learned potentials and DFT's relaxations found. A mean or a change counts from the starting surface. RPBE, rev-vdW-DF2 and HSE06 are single points on the r²SCAN+rVV10 structures and lattice, and of those only rev-vdW-DF2 has dispersion. The cell keeps the untreated lattice, so a modified layer can be strained. Energies have no zero-point, thermal or spin–orbit terms, and none is a barrier. Against measurements, r²SCAN+rVV10 overbound atoms on metals by a mean 12% of their bonds (28% for halogens), where RPBE erred by 5%, and its shifts of levels were off by 38%. Both missed our marks. No binding energy was checked on a semiconductor. A rebuilt layer's shift of levels depends on the structure that its search ended in, which all the methods share. In 76 such layers a second search moved it by a mean 22% (0.24 eV) in r²SCAN+rVV10, and by up to 2 eV, with a change of sign. It moved 78 plain overlayers' shifts by a mean 4%, and seven of those by 0.05 to 0.5 eV."], "members": [{"member": "F", "r²SCAN+rVV10": 0.8, "RPBE": 0.8, "rev-vdW-DF2": 0.84, "HSE06": 0.95}, {"member": "Cl", "r²SCAN+rVV10": 0.65, "RPBE": 0.65, "rev-vdW-DF2": 0.66, "HSE06": 0.78}, {"member": "Br", "r²SCAN+rVV10": 0.46, "RPBE": 0.44, "rev-vdW-DF2": 0.46, "HSE06": 0.58}, {"member": "I", "r²SCAN+rVV10": 0.23, "RPBE": 0.2, "rev-vdW-DF2": 0.23, "HSE06": 0.34}], "agreement": {"margin": 0.03, "all methods": {"on_each_member's_sign": {"agree": 4, "disagree": 0}, "on_each_pair's_order": {"agree": 6, "disagree": 0}}, "RPBE against r²SCAN+rVV10": {"on_each_member's_sign": {"agree": 4, "disagree": 0}, "on_each_pair's_order": {"agree": 6, "disagree": 0}, "mean_difference": -0.0125, "mean_absolute_difference_as_percent_of_the_mean_size": 2.3, "mean_absolute_difference_in_changes_between_members_as_percent_of_their_mean_size": 5.8}, "rev-vdW-DF2 against r²SCAN+rVV10": {"on_each_member's_sign": {"agree": 4, "disagree": 0}, "on_each_pair's_order": {"agree": 6, "disagree": 0}, "mean_difference": 0.0125, "mean_absolute_difference_as_percent_of_the_mean_size": 2.3, "mean_absolute_difference_in_changes_between_members_as_percent_of_their_mean_size": 6.8}, "HSE06 against r²SCAN+rVV10": {"on_each_member's_sign": {"agree": 4, "disagree": 0}, "on_each_pair's_order": {"agree": 6, "disagree": 0}, "mean_difference": 0.127, "mean_absolute_difference_as_percent_of_the_mean_size": 23.8, "mean_absolute_difference_in_changes_between_members_as_percent_of_their_mean_size": 6.8}}}, {"quantity": "the energy to take off SiX₂(g), in eV", "methods_and_checks": ["r²SCAN+rVV10. Each value is one local removal from the lowest structure that a search found, with ligands from within 5 Å. What stays behind was only relaxed, so a value is an upper bound, and can jump by several eV between members with the atom that was within reach and how well its hole heals. All the methods share those structures, so their agreement doesn't make such a jump a trend in etching. None has been checked against a measurement. RPBE, rev-vdW-DF2 and HSE06 are single points on the r²SCAN+rVV10 structures and lattice, and of those only rev-vdW-DF2 has dispersion. The cell keeps the untreated lattice, so a modified layer can be strained. Energies have no zero-point, thermal or spin–orbit terms, and none is a barrier."], "members": [{"member": "F", "note": "Bonds cut: 2 Si–Si. It had 2 of its 2 ligands already.", "r²SCAN+rVV10": 2.81, "RPBE": 2.16, "rev-vdW-DF2": 2.58, "HSE06": 2.54}, {"member": "Cl", "note": "Bonds cut: 3 Si–Si and 2 Si–Cl. It had none of its 2 ligands, and took 2 from other atoms.", "r²SCAN+rVV10": 3.6, "RPBE": 2.48, "rev-vdW-DF2": 3.17, "HSE06": 3.31}, {"member": "Br", "note": "Bonds cut: 2 Si–Si and 2 Si–Br. It had none of its 2 ligands, and took 2 from other atoms.", "r²SCAN+rVV10": 3.24, "RPBE": 2.19, "rev-vdW-DF2": 3.14, "HSE06": 2.84}, {"member": "I", "note": "Bonds cut: 2 Si–I and 2 Si–Si. It had none of its 2 ligands, and took 2 from other atoms.", "r²SCAN+rVV10": 3.72, "RPBE": 2.37, "rev-vdW-DF2": 3.6, "HSE06": 3.19}], "agreement": {"margin": 0.03, "all methods": {"on_each_member's_sign": {"agree": 4, "disagree": 0}, "on_each_pair's_order": {"agree": 3, "disagree": 1, "too_close_to_tell": 2}}, "RPBE against r²SCAN+rVV10": {"on_each_member's_sign": {"agree": 4, "disagree": 0}, "on_each_pair's_order": {"agree": 4, "disagree": 1, "too_close_to_tell": 1}, "mean_difference": -1.04, "mean_absolute_difference_as_percent_of_the_mean_size": 31.2, "mean_absolute_difference_in_changes_between_members_as_percent_of_their_mean_size": 70.2}, "rev-vdW-DF2 against r²SCAN+rVV10": {"on_each_member's_sign": {"agree": 4, "disagree": 0}, "on_each_pair's_order": {"agree": 5, "disagree": 0, "too_close_to_tell": 1}, "mean_difference": -0.22, "mean_absolute_difference_as_percent_of_the_mean_size": 6.6, "mean_absolute_difference_in_changes_between_members_as_percent_of_their_mean_size": 35.6}, "HSE06 against r²SCAN+rVV10": {"on_each_member's_sign": {"agree": 4, "disagree": 0}, "on_each_pair's_order": {"agree": 5, "disagree": 1}, "mean_difference": -0.373, "mean_absolute_difference_as_percent_of_the_mean_size": 11.1, "mean_absolute_difference_in_changes_between_members_as_percent_of_their_mean_size": 28.8}}}, {"quantity": "the energy to take off SiX₄(g), in eV", "methods_and_checks": ["r²SCAN+rVV10. Each value is one local removal from the lowest structure that a search found, with ligands from within 5 Å. What stays behind was only relaxed, so a value is an upper bound, and can jump by several eV between members with the atom that was within reach and how well its hole heals. All the methods share those structures, so their agreement doesn't make such a jump a trend in etching. None has been checked against a measurement. RPBE, rev-vdW-DF2 and HSE06 are single points on the r²SCAN+rVV10 structures and lattice, and of those only rev-vdW-DF2 has dispersion. The cell keeps the untreated lattice, so a modified layer can be strained. Energies have no zero-point, thermal or spin–orbit terms, and none is a barrier."], "members": [{"member": "F", "note": "Bonds cut: 2 Si–Si and 2 Si–F. It had 2 of its 4 ligands, and took 2 from other atoms.", "r²SCAN+rVV10": 2.44, "RPBE": 2.16, "rev-vdW-DF2": 2.72, "HSE06": 2.33}, {"member": "Cl", "note": "Bonds cut: 4 Si–Si and 4 Si–Cl. It had none of its 4 ligands, and took 4 from other atoms. With the rest in its lowest known form it would be 3.94 eV in r²SCAN+rVV10.", "r²SCAN+rVV10": 5.2, "RPBE": 4.05, "rev-vdW-DF2": 5.33, "HSE06": 4.8}, {"member": "Br", "note": "Bonds cut: 3 Si–Si and 3 Si–Br. It had 1 of its 4 ligands, and took 3 from other atoms. With the rest in its lowest known form it would be 4.38 eV in r²SCAN+rVV10.", "r²SCAN+rVV10": 5.32, "RPBE": 4.26, "rev-vdW-DF2": 5.42, "HSE06": 4.93}, {"member": "I", "note": "Bonds cut: 4 Si–Si and 4 Si–I. It had none of its 4 ligands, and took 4 from other atoms. With the rest in its lowest known form it would be 5.10 eV in r²SCAN+rVV10.", "r²SCAN+rVV10": 6.69, "RPBE": 4.8, "rev-vdW-DF2": 6.68, "HSE06": 5.94}], "agreement": {"margin": 0.03, "all methods": {"on_each_member's_sign": {"agree": 4, "disagree": 0}, "on_each_pair's_order": {"agree": 6, "disagree": 0}}, "RPBE against r²SCAN+rVV10": {"on_each_member's_sign": {"agree": 4, "disagree": 0}, "on_each_pair's_order": {"agree": 6, "disagree": 0}, "mean_difference": -1.1, "mean_absolute_difference_as_percent_of_the_mean_size": 22.3, "mean_absolute_difference_in_changes_between_members_as_percent_of_their_mean_size": 38.2}, "rev-vdW-DF2 against r²SCAN+rVV10": {"on_each_member's_sign": {"agree": 4, "disagree": 0}, "on_each_pair's_order": {"agree": 6, "disagree": 0}, "mean_difference": 0.125, "mean_absolute_difference_as_percent_of_the_mean_size": 2.6, "mean_absolute_difference_in_changes_between_members_as_percent_of_their_mean_size": 7.0}, "HSE06 against r²SCAN+rVV10": {"on_each_member's_sign": {"agree": 4, "disagree": 0}, "on_each_pair's_order": {"agree": 6, "disagree": 0}, "mean_difference": -0.413, "mean_absolute_difference_as_percent_of_the_mean_size": 8.4, "mean_absolute_difference_in_changes_between_members_as_percent_of_their_mean_size": 15.0}}}, {"quantity": "the energy to take off SiX(g), in eV", "methods_and_checks": ["r²SCAN+rVV10. Each value is one local removal from the lowest structure that a search found, with ligands from within 5 Å. What stays behind was only relaxed, so a value is an upper bound, and can jump by several eV between members with the atom that was within reach and how well its hole heals. All the methods share those structures, so their agreement doesn't make such a jump a trend in etching. None has been checked against a measurement. RPBE, rev-vdW-DF2 and HSE06 are single points on the r²SCAN+rVV10 structures and lattice, and of those only rev-vdW-DF2 has dispersion. The cell keeps the untreated lattice, so a modified layer can be strained. Energies have no zero-point, thermal or spin–orbit terms, and none is a barrier."], "members": [{"member": "Cl", "note": "Bonds cut: 3 Si–Si and 1 Si–Cl. It had none of its 1 ligand, and took 1 from other atoms.", "r²SCAN+rVV10": 3.97, "RPBE": 3.17, "rev-vdW-DF2": 3.7, "HSE06": 3.74}, {"member": "Br", "note": "Bonds cut: 2 Si–Si and 1 Si–Br. It had none of its 1 ligand, and took 1 from other atoms.", "r²SCAN+rVV10": 3.47, "RPBE": 2.75, "rev-vdW-DF2": 3.41, "HSE06": 3.2}, {"member": "I", "note": "Bonds cut: 2 Si–Si and 1 Si–I. It had none of its 1 ligand, and took 1 from other atoms.", "r²SCAN+rVV10": 3.88, "RPBE": 2.99, "rev-vdW-DF2": 3.8, "HSE06": 3.53}], "agreement": {"margin": 0.03, "all methods": {"on_each_member's_sign": {"agree": 3, "disagree": 0}, "on_each_pair's_order": {"agree": 2, "disagree": 1}}, "RPBE against r²SCAN+rVV10": {"on_each_member's_sign": {"agree": 3, "disagree": 0}, "on_each_pair's_order": {"agree": 3, "disagree": 0}, "mean_difference": -0.803, "mean_absolute_difference_as_percent_of_the_mean_size": 21.3, "mean_absolute_difference_in_changes_between_members_as_percent_of_their_mean_size": 34.0}, "rev-vdW-DF2 against r²SCAN+rVV10": {"on_each_member's_sign": {"agree": 3, "disagree": 0}, "on_each_pair's_order": {"agree": 2, "disagree": 1}, "mean_difference": -0.137, "mean_absolute_difference_as_percent_of_the_mean_size": 3.6, "mean_absolute_difference_in_changes_between_members_as_percent_of_their_mean_size": 42.0}, "HSE06 against r²SCAN+rVV10": {"on_each_member's_sign": {"agree": 3, "disagree": 0}, "on_each_pair's_order": {"agree": 3, "disagree": 0}, "mean_difference": -0.283, "mean_absolute_difference_as_percent_of_the_mean_size": 7.5, "mean_absolute_difference_in_changes_between_members_as_percent_of_their_mean_size": 24.0}}}]}